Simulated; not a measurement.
{"material": "amorphous SiO₂/largely crystalline HfO₂ with an oxide layer of 75% Ta and 25% Lu", "family": "dipole layers between amorphous silica and largely crystalline hafnia", "design": {"dopant": "Lu", "codopant": "Ta", "share": 75}, "added_cations_1e14_per_cm2": {"Lu": 1.81, "Ta": 5.44}, "method": "Learned potentials made this structure. NEP89 quenched the two films, and PET-MAD relaxed them, and then, with every mass set to 25 u, melted the middle of the stack at 5000 K, held it at 3200 K for 4.5 ps, cooled it to 1400 K in 9 ps and then to 100 K, and relaxed it. r²SCAN at 500 eV (PAW, Γ point, dipole correction) then relaxed it for up to 12 steps, towards 0.12 eV/Å. Atoms tagged 0 stayed where the potentials put them, and those tagged 2 moved as one body. The undoped stacks' and crystalline oxides' values were calculated beforehand in the DFT code, with the same PAW files. A threshold shift is the vacuum step of a blank, which is the same stack with a layer of HfO₂, less this stack's.", "check_against_measurements": "This method missed its check: for six elements, differences between mean shifts were 0.32 V off, where 0.25 was allowed and predicting no change gives 0.44. That supports a large change's direction, and not its size. The other quantities are unchecked. No measured shift was compared for Lu.", "limits": "There is no silicon channel, gate metal or fixed charge, and the layer was put at the interface by hand. The potentials have no explicit long-range electrostatics. PET-MAD's energies favour large dipoles more than r²SCAN's do, so it probably exaggerates differences between layers. The slab's free faces can set its gap. The melt's height is fixed by an assumed volume for each oxide, which the added thickness mostly repeats.", "note": "This is one small glass. Its step scatters from glass to glass by 0.6 to 1.2 V, depending on the layer, so only the mean of many is a prediction. A state's shares are as the DFT code divides it among the atoms, and another division would give other shares.", "zero_of_the_shifts": "The blank only adds HfO₂ to HfO₂, which should shift nothing, yet its vacuum step lies 0.26 ± 0.05 V from that of the stack with no layer, for an unknown cause. So the zero of these shifts is unsure by about that much, and those from the blank were mostly more negative than the measured ones.", "threshold_shift_of_all_cells_V": {"mean": 0.035, "standard_error": 0.078, "cells": 127, "mean_from_the_stack_with_no_layer": 0.296}, "r2SCAN": {"vacuum_step_hafnia_less_silica_eV": -1.052, "slab_gap_eV": 3.687, "highest_filled_state_shares": {"O": 0.94, "Si": 0.01, "Hf": 0.03, "Ta": 0.0, "Lu": 0.02}, "lowest_empty_state_shares": {"O": 0.36, "Si": 0.0, "Hf": 0.07, "Ta": 0.56, "Lu": 0.0}, "threshold_shift_V": -0.588, "largest_force_left_eV_per_angstrom": 0.087, "dopants": {"Lu": {"effective_coordination_number": 5.62, "oxygen_bond_angstrom": 2.229, "share_of_its_oxygens_on_Si": 0.31, "share_of_its_oxygens_on_Hf": 0.46}, "Ta": {"effective_coordination_number": 4.51, "oxygen_bond_angstrom": 1.903, "share_of_its_oxygens_on_Si": 0.24, "share_of_its_oxygens_on_Hf": 0.52}}, "Si_O_Si_bridges": 44, "oxygens_on_one_Si": 8, "O_O_bonds": 0}, "HSE06_on_that_structure": {"vacuum_step_hafnia_less_silica_eV": -1.118, "slab_gap_eV": 4.805}, "structure_from_the_learned_potentials": {"cell_angstrom": [10.5, 10.5, 29.0], "elements": "O O Si O Si O Si O O O O Si O Si O O Si O O O O O O Si O O O O Si O O O Si Si Si O O Si O O Si O Si O O Si Si O O Si O Si Si O Si Si O O O O O O O O O O O Si O O Si Si O O Hf Hf O O O Hf Hf O O O O Hf Hf O Hf O Hf Hf O O O O O O O Hf Hf O O O O O O O O O Hf Hf O O O Hf Hf O O Hf O Hf O O O O Hf O Hf Hf O Hf Hf O O O O O Hf O Hf O O O O O Ta Lu O O O Ta O O O Ta O O Ta Ta O O O O O Lu O O Ta O", "tags": "00001100111011010101000000110000100001011011001110101111010001100100101011122122111212212221211121221111211112211212122221222111222112221212122111111111111111111111111111", "positions_angstrom": [[2.664, 7.051, 7.279], [5.564, 3.476, 7.751], [6.219, 0.589, 6.781], [2.446, 10.055, 8.691], [3.967, 3.728, 11.479], [6.191, 9.338, 9.719], [6.163, 3.412, 6.25], [1.375, 8.033, 5.247], [8.962, 9.156, 11.97], [6.757, 6.702, 9.774], [8.095, 7.672, 16.964], [8.824, 4.387, 7.068], [4.981, 4.772, 12.271], [5.389, 1.352, 12.243], [7.292, 1.156, 7.893], [0.415, 5.32, 10.431], [5.41, 6.345, 5.757], [4.226, 7.303, 9.528], [6.736, 7.254, 5.448], [8.369, 0.45, 10.18], [0.376, 8.959, 7.498], [8.032, 5.595, 7.748], [9.531, 3.603, 8.309], [0.558, 3.048, 8.331], [3.46, 4.846, 8.329], [6.916, 9.828, 6.046], [4.036, 2.311, 12.187], [5.965, 1.162, 10.702], [0.179, 8.973, 5.9], [4.008, 6.889, 5.063], [3.392, 2.081, 8.351], [5.607, 4.732, 5.433], [0.991, 3.974, 11.085], [7.649, 8.38, 6.238], [3.836, 6.4, 8.206], [9.908, 4.815, 5.928], [5.872, 1.86, 5.784], [9.57, 10.428, 11.121], [5.21, 6.528, 7.355], [1.32, 7.76, 9.668], [0.268, 2.048, 13.258], [7.77, 8.082, 7.849], [4.904, 6.41, 12.707], [9.294, 7.111, 9.748], [9.162, 8.438, 5.601], [3.307, 0.58, 7.728], [8.021, 6.823, 8.797], [1.773, 1.701, 13.621], [0.193, 3.455, 12.363], [0.934, 4.253, 5.822], [2.517, 4.348, 11.478], [4.21, 3.451, 8.615], [6.895, 0.383, 9.578], [4.933, 0.166, 13.172], [1.08, 9.218, 8.945], [5.664, 7.834, 10.155], [0.987, 2.714, 5.201], [4.726, 3.582, 10.104], [1.383, 4.032, 7.352], [1.86, 5.415, 5.189], [4.829, 0.07, 7.477], [1.054, 2.908, 9.853], [10.056, 0.981, 12.223], [2.594, 0.757, 6.274], [7.766, 3.491, 6.269], [6.358, 2.43, 13.1], [0.278, 0.039, 5.393], [2.464, 6.873, 5.659], [5.55, 7.56, 11.784], [0.528, 1.597, 7.582], [0.215, 6.908, 10.495], [1.073, 1.298, 6.052], [2.351, 6.93, 20.115], [2.208, 5.468, 18.129], [0.271, 2.143, 16.465], [2.492, 8.743, 23.517], [1.022, 8.746, 22.123], [4.193, 10.196, 16.545], [8.992, 8.754, 21.916], [2.494, 1.741, 23.516], [9.017, 8.725, 19.86], [9.82, 0.076, 20.17], [1.654, 3.579, 16.216], [1.346, 10.494, 23.937], [9.944, 2.214, 14.654], [2.493, 5.239, 23.514], [10.41, 3.492, 22.401], [10.133, 3.566, 20.305], [7.747, 5.245, 23.501], [3.791, 6.992, 23.886], [5.156, 6.994, 22.411], [9.049, 2.008, 19.54], [3.79, 10.492, 23.892], [2.313, 8.238, 17.818], [10.302, 6.998, 20.312], [7.114, 5.265, 18.212], [8.993, 1.744, 21.919], [7.061, 1.552, 18.673], [1.025, 5.242, 22.118], [5.154, 10.493, 22.413], [3.49, 5.087, 19.827], [10.366, 8.5, 18.291], [4.786, 10.438, 20.194], [4.987, 6.864, 20.131], [3.738, 8.747, 21.93], [10.089, 5.691, 18.182], [2.008, 9.561, 12.672], [2.452, 3.482, 20.102], [4.477, 1.88, 18.371], [6.268, 8.745, 22.117], [5.157, 3.493, 22.41], [1.157, 10.15, 17.891], [5.052, 3.718, 20.317], [6.27, 1.742, 22.124], [7.686, 3.531, 20.008], [10.412, 6.994, 22.399], [3.564, 8.649, 19.896], [9.043, 6.997, 23.869], [6.6, 10.492, 23.935], [7.745, 8.745, 23.502], [8.996, 5.246, 21.916], [8.843, 5.167, 19.732], [1.346, 3.494, 23.937], [9.042, 10.496, 23.879], [3.742, 1.74, 21.93], [1.411, 1.577, 18.426], [6.424, 7.23, 18.61], [7.838, 6.999, 20.017], [7.748, 1.742, 23.506], [10.408, 10.496, 22.404], [3.79, 3.489, 23.886], [5.59, 0.172, 18.136], [6.128, 3.396, 18.723], [6.27, 5.245, 22.116], [6.601, 3.497, 23.932], [1.349, 6.991, 23.932], [5.57, 7.014, 16.664], [9.041, 3.495, 23.872], [3.926, 8.179, 16.511], [3.742, 5.24, 21.93], [3.023, 1.643, 19.766], [1.024, 1.745, 22.121], [6.602, 6.996, 23.93], [7.413, 9.277, 18.756], [4.484, 4.566, 17.948], [0.205, 10.014, 10.046], [2.033, 7.942, 13.384], [3.111, 0.313, 14.394], [0.519, 7.81, 14.547], [8.324, 6.781, 13.921], [2.239, 10.13, 19.71], [8.371, 9.536, 16.668], [9.459, 2.822, 17.78], [7.088, 4.066, 15.343], [3.237, 8.625, 14.681], [0.943, 6.857, 18.702], [6.817, 10.421, 16.455], [3.328, 6.672, 12.757], [9.427, 8.138, 13.517], [5.776, 3.909, 14.132], [5.719, 6.007, 14.076], [9.684, 0.26, 17.33], [4.305, 3.619, 15.203], [1.471, 0.363, 16.087], [3.046, 6.266, 15.742], [7.284, 6.16, 15.736], [4.894, 8.67, 18.373], [0.333, 7.309, 12.096], [3.122, 4.646, 16.544], [8.862, 9.381, 14.843]]}, "structure_after_r2SCAN": {"cell_angstrom": [10.5, 10.5, 29.0], "elements": "O O Si O Si O Si O O O O Si O Si O O Si O O O O O O Si O O O O Si O O O Si Si Si O O Si O O Si O Si O O Si Si O O Si O Si Si O Si Si O O O O O O O O O O O Si O O Si Si O O Hf Hf O O O Hf Hf O O O O Hf Hf O Hf O Hf Hf O O O O O O O Hf Hf O O O O O O O O O Hf Hf O O O Hf Hf O O Hf O Hf O O O O Hf O Hf Hf O Hf Hf O O O O O Hf O Hf O O O O O Ta Lu O O O Ta O O O Ta O O Ta Ta O O O O O Lu O O Ta O", "tags": "00001100111011010101000000110000100001011011001110101111010001100100101011122122111212212221211121221111211112211212122221222111222112221212122111111111111111111111111111", "positions_angstrom": [[2.664, 7.051, 7.279], [5.564, 3.476, 7.751], [6.219, 0.589, 6.781], [2.446, 10.055, 8.691], [3.992, 3.75, 11.537], [6.19, 9.402, 9.654], [6.163, 3.412, 6.25], [1.375, 8.033, 5.247], [9.026, 9.144, 11.853], [6.771, 6.737, 9.758], [8.196, 8.054, 16.718], [8.824, 4.387, 7.068], [5.046, 4.861, 12.168], [5.643, 1.461, 12.205], [7.292, 1.156, 7.893], [0.615, 5.363, 10.279], [5.41, 6.345, 5.757], [4.247, 7.324, 9.509], [6.736, 7.254, 5.448], [8.396, 0.447, 10.086], [0.376, 8.959, 7.498], [8.032, 5.595, 7.748], [9.531, 3.603, 8.309], [0.558, 3.048, 8.331], [3.46, 4.846, 8.329], [6.916, 9.828, 6.046], [4.233, 2.39, 12.344], [6.051, 1.284, 10.618], [0.179, 8.973, 5.9], [4.008, 6.889, 5.063], [3.392, 2.081, 8.351], [5.607, 4.732, 5.433], [1.026, 4.01, 11.025], [7.649, 8.38, 6.238], [3.836, 6.4, 8.206], [9.908, 4.815, 5.928], [5.872, 1.86, 5.784], [9.573, 10.454, 11.048], [5.21, 6.528, 7.355], [1.354, 7.802, 9.628], [0.192, 2.184, 13.059], [7.77, 8.082, 7.849], [5.001, 6.487, 12.612], [9.334, 7.065, 9.727], [9.162, 8.438, 5.601], [3.307, 0.58, 7.728], [8.043, 6.823, 8.794], [1.74, 1.891, 13.23], [0.016, 3.582, 12.178], [0.934, 4.253, 5.822], [2.514, 4.284, 11.6], [4.21, 3.451, 8.615], [6.922, 0.428, 9.513], [5.195, 0.235, 13.075], [1.083, 9.245, 8.93], [5.69, 7.898, 10.101], [0.987, 2.714, 5.201], [4.654, 3.528, 10.125], [1.383, 4.032, 7.352], [1.86, 5.415, 5.189], [4.829, 0.07, 7.477], [1.116, 2.912, 9.826], [9.953, 1.048, 12.142], [2.594, 0.757, 6.274], [7.766, 3.491, 6.269], [6.617, 2.572, 12.986], [0.278, 0.039, 5.393], [2.464, 6.873, 5.659], [5.628, 7.676, 11.73], [0.528, 1.597, 7.582], [0.282, 6.916, 10.442], [1.073, 1.298, 6.052], [2.541, 7.354, 19.763], [2.379, 5.87, 17.804], [0.432, 2.551, 16.218], [2.696, 9.178, 23.171], [1.225, 9.181, 21.777], [4.386, 10.605, 16.233], [9.196, 9.189, 21.57], [2.697, 2.176, 23.17], [9.218, 9.149, 19.528], [10.046, 0.49, 19.828], [1.735, 4.036, 15.851], [1.55, 10.93, 23.591], [9.973, 2.417, 14.487], [2.696, 5.674, 23.168], [10.613, 3.928, 22.055], [10.316, 3.996, 19.961], [7.95, 5.68, 23.155], [3.994, 7.427, 23.54], [5.359, 7.429, 22.065], [9.214, 2.424, 19.218], [3.993, 10.928, 23.546], [2.49, 8.653, 17.48], [10.514, 7.443, 19.966], [7.308, 5.703, 17.897], [9.196, 2.179, 21.573], [7.249, 1.976, 18.333], [1.228, 5.677, 21.772], [5.357, 10.928, 22.067], [3.684, 5.499, 19.486], [10.521, 8.905, 17.913], [4.97, 10.884, 19.855], [5.172, 7.311, 19.819], [3.942, 9.182, 21.585], [10.258, 6.124, 17.836], [2.056, 9.651, 12.379], [2.654, 3.9, 19.765], [4.662, 2.308, 18.028], [6.472, 9.18, 21.771], [5.36, 3.928, 22.064], [1.335, 10.562, 17.583], [5.259, 4.156, 19.964], [6.474, 2.177, 21.778], [7.862, 3.954, 19.666], [10.615, 7.429, 22.053], [3.745, 9.065, 19.573], [9.247, 7.432, 23.523], [6.804, 10.927, 23.589], [7.949, 9.18, 23.156], [9.2, 5.681, 21.57], [9.03, 5.573, 19.398], [1.549, 3.929, 23.591], [9.245, 10.932, 23.533], [3.946, 2.176, 21.584], [1.603, 2.007, 18.086], [6.622, 7.706, 18.316], [8.045, 7.427, 19.696], [7.951, 2.178, 23.16], [10.611, 10.932, 22.058], [3.994, 3.924, 23.54], [5.777, 0.608, 17.798], [6.319, 3.821, 18.354], [6.474, 5.68, 21.77], [6.805, 3.932, 23.586], [1.552, 7.426, 23.586], [5.715, 7.391, 16.4], [9.244, 3.93, 23.526], [4.128, 8.602, 16.217], [3.946, 5.675, 21.584], [3.228, 2.063, 19.434], [1.228, 2.18, 21.776], [6.806, 7.431, 23.584], [7.602, 9.726, 18.472], [4.653, 4.962, 17.595], [0.232, 10.078, 10.0], [2.205, 8.117, 13.252], [3.214, 0.656, 14.047], [0.723, 8.005, 14.442], [8.536, 6.858, 13.892], [2.434, 10.554, 19.378], [8.561, 9.913, 16.386], [9.622, 3.278, 17.485], [7.086, 4.195, 15.405], [3.427, 8.994, 14.394], [1.12, 7.278, 18.35], [7.022, 10.805, 16.13], [3.427, 6.756, 12.644], [9.606, 8.211, 13.411], [5.927, 4.025, 14.031], [5.902, 6.092, 13.935], [9.865, 0.677, 17.043], [4.363, 3.822, 14.971], [1.678, 0.758, 15.786], [3.22, 6.644, 15.397], [7.421, 6.339, 15.664], [5.092, 9.112, 18.066], [0.425, 7.302, 12.034], [3.245, 5.035, 16.224], [9.101, 9.618, 14.609]]}, "run_times": ["melt and quench of 2 cells with the learned potential PET-MAD, 64 runs (170 atoms): 3,289 to 6,056 s each on 4 vCPUs (AMD EPYC, Intel Xeon).", "r²SCAN relaxation, 127 runs (170 atoms): 133 to 1,243 s each on 16 vCPUs (AMD EPYC, Intel Xeon).", "HSE06 single point, 4 runs (170 atoms): 658 to 1,104 s each on 16 vCPUs (AMD EPYC, Intel Xeon)."]}